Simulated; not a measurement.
{"series": "O K edges: perfect cells of amorphous In–Ga–Zn oxides with In:Ga = 2:1", "what_changes": "Zn's share of the cations, and the rate of cooling where the members' names differ in it", "about": "These values are gathered from the members' own records, and the series may have further members that aren't given here. A pair of members is compared in the methods that have both. The methods disagree on it if two put it in opposite orders, each by more than any stated margin, and it's otherwise too close to tell if one is within that margin. Signs are counted likewise. A percentage is null where the mean size is within the margin. Agreement between methods doesn't show that they're right.", "quantities": [{"quantity": "the mean over a film of the edge of an O drawn at random, in eV", "methods_and_checks": ["Plane-wave PAW DFT in VASP 6.6.1, with the potentials In_d, Ga_d_GW, Zn, O and H, at 450 eV, in a periodic amorphous cell of about 72 metal atoms, made self-consistent at the one k-point (¼, ¼, ¼). Each run begins with a rough one in PBEsol, which in a charged cell gives a BRMIX warning, as it starts from neutral atoms. Every run is a single point at a structure that r²SCAN relaxed in our DFT code, in a cell that a learned potential had quenched. The O K edge is the absorption of X-rays by one O's 1s electron, in the dipole approximation, as the mean of three polarisations. The cell is made self-consistent, without spin, with a whole 1s electron or half of one taken from that O and from the cell, in the meta-GGA r²SCAN or LAK. With that density held, the empty levels are found at four special k-points. A line's energy is its level, plus the cost in total energy of the whole hole in the same functional, plus one constant for each method, which puts crystalline ZnO's highest peak at 537.6 eV, the median of seven published spectra, which span 1.1 eV. Lines are Gaussians, 1 eV wide at half height, and there are no vibrations or excitations of a second electron. Everything is for 528 to 548 eV. The edge is where the cross-section first reaches 0.25 Mb, the mean energy is weighted by it, and a peak is a maximum that stands out by 3% of the highest. An initial-state shift is the depth of r²SCAN's 1s level with no hole, less the mean in the perfect cell. The O were drawn at random. In, Ga and Zn count as bonded to O within 2.65, 2.35 and 2.5 Å, and to H within 2.45, 2.2 and 2.25, and H to O within 1.3. At three sites in r²SCAN with a whole hole, a 3×3×3 mesh in place of the four k-points changed the cross-section by 1% on average, and moved the edge and peaks by at most 0.1 eV, though a faint peak can come or go. No larger cell was tried, and no second code has repeated a spectrum. Six measured peaks of crystalline β-Ga₂O₃, In₂O₃ and Mg(OH)₂ were compared with our nearest ones. On the scale that we had fixed beforehand, from the highest peaks of ZnO and MgO, r²SCAN's with a whole hole were 1.0 eV off on average, or 30% of the peaks' spacing, which misses our bar of 15%. That matched different peaks of MgO, so after seeing the spectra we set the scale here on ZnO alone. On it the miss is 0.5 eV (15%) with a whole hole in either functional, which is no fresh test. Half a hole does as well on the oxides, but gives no separate first peak in the hydroxide. The heights weren't checked, and we found no measured spectrum of a film like these or of a defect. The methods share their atoms, so they can agree on a difference that is only the sample's scatter."], "members": [{"member": "In:Ga:Zn = 2:1:0, cooled at 10 K/ps", "note": "Over 64 values, with a standard error of about 0.06.", "r²SCAN, whole hole": 531.93, "r²SCAN, half a hole": 531.84, "LAK, whole hole": 531.9}, {"member": "In:Ga:Zn = 2:1:1, cooled at 10 K/ps", "note": "Over 64 values, with a standard error of about 0.06.", "r²SCAN, whole hole": 531.87, "r²SCAN, half a hole": 531.78, "LAK, whole hole": 531.83}, {"member": "In:Ga:Zn = 4:2:3, cooled at 10 K/ps", "note": "Over 48 values, with a standard error of about 0.07.", "r²SCAN, whole hole": 531.9, "r²SCAN, half a hole": 531.82, "LAK, whole hole": 531.85}, {"member": "In:Ga:Zn = 2:1:2, cooled at 10 K/ps", "note": "Over 56 values, with a standard error of about 0.07.", "r²SCAN, whole hole": 531.96, "r²SCAN, half a hole": 531.86, "LAK, whole hole": 531.9}, {"member": "In:Ga:Zn = 2:1:3, cooled at 10 K/ps", "note": "Over 56 values, with a standard error of about 0.06.", "r²SCAN, whole hole": 532.03, "r²SCAN, half a hole": 531.92, "LAK, whole hole": 531.97}], "agreement": {"margin": 0.1, "all methods": {"on_each_member's_sign": {"agree": 5, "disagree": 0}, "on_each_pair's_order": {"agree": 1, "disagree": 0, "too_close_to_tell": 9}}, "r²SCAN, half a hole against r²SCAN, whole hole": {"on_each_member's_sign": {"agree": 5, "disagree": 0}, "on_each_pair's_order": {"agree": 1, "disagree": 0, "too_close_to_tell": 9}, "mean_difference": -0.094, "mean_absolute_difference_as_percent_of_the_mean_size": 0.0, "mean_absolute_difference_in_changes_between_members_as_percent_of_their_mean_size": null}, "LAK, whole hole against r²SCAN, whole hole": {"on_each_member's_sign": {"agree": 5, "disagree": 0}, "on_each_pair's_order": {"agree": 2, "disagree": 0, "too_close_to_tell": 8}, "mean_difference": -0.048, "mean_absolute_difference_as_percent_of_the_mean_size": 0.0, "mean_absolute_difference_in_changes_between_members_as_percent_of_their_mean_size": null}}}, {"quantity": "the mean over a film of the mean energy of an O drawn at random, in eV", "methods_and_checks": ["Plane-wave PAW DFT in VASP 6.6.1, with the potentials In_d, Ga_d_GW, Zn, O and H, at 450 eV, in a periodic amorphous cell of about 72 metal atoms, made self-consistent at the one k-point (¼, ¼, ¼). Each run begins with a rough one in PBEsol, which in a charged cell gives a BRMIX warning, as it starts from neutral atoms. Every run is a single point at a structure that r²SCAN relaxed in our DFT code, in a cell that a learned potential had quenched. The O K edge is the absorption of X-rays by one O's 1s electron, in the dipole approximation, as the mean of three polarisations. The cell is made self-consistent, without spin, with a whole 1s electron or half of one taken from that O and from the cell, in the meta-GGA r²SCAN or LAK. With that density held, the empty levels are found at four special k-points. A line's energy is its level, plus the cost in total energy of the whole hole in the same functional, plus one constant for each method, which puts crystalline ZnO's highest peak at 537.6 eV, the median of seven published spectra, which span 1.1 eV. Lines are Gaussians, 1 eV wide at half height, and there are no vibrations or excitations of a second electron. Everything is for 528 to 548 eV. The edge is where the cross-section first reaches 0.25 Mb, the mean energy is weighted by it, and a peak is a maximum that stands out by 3% of the highest. An initial-state shift is the depth of r²SCAN's 1s level with no hole, less the mean in the perfect cell. The O were drawn at random. In, Ga and Zn count as bonded to O within 2.65, 2.35 and 2.5 Å, and to H within 2.45, 2.2 and 2.25, and H to O within 1.3. At three sites in r²SCAN with a whole hole, a 3×3×3 mesh in place of the four k-points changed the cross-section by 1% on average, and moved the edge and peaks by at most 0.1 eV, though a faint peak can come or go. No larger cell was tried, and no second code has repeated a spectrum. Six measured peaks of crystalline β-Ga₂O₃, In₂O₃ and Mg(OH)₂ were compared with our nearest ones. On the scale that we had fixed beforehand, from the highest peaks of ZnO and MgO, r²SCAN's with a whole hole were 1.0 eV off on average, or 30% of the peaks' spacing, which misses our bar of 15%. That matched different peaks of MgO, so after seeing the spectra we set the scale here on ZnO alone. On it the miss is 0.5 eV (15%) with a whole hole in either functional, which is no fresh test. Half a hole does as well on the oxides, but gives no separate first peak in the hydroxide. The heights weren't checked, and we found no measured spectrum of a film like these or of a defect. The methods share their atoms, so they can agree on a difference that is only the sample's scatter."], "members": [{"member": "In:Ga:Zn = 2:1:0, cooled at 10 K/ps", "note": "Over 64 values, with a standard error of about 0.03.", "r²SCAN, whole hole": 538.42, "r²SCAN, half a hole": 538.65, "LAK, whole hole": 538.41}, {"member": "In:Ga:Zn = 2:1:1, cooled at 10 K/ps", "note": "Over 64 values, with a standard error of about 0.03.", "r²SCAN, whole hole": 538.42, "r²SCAN, half a hole": 538.66, "LAK, whole hole": 538.4}, {"member": "In:Ga:Zn = 4:2:3, cooled at 10 K/ps", "note": "Over 48 values, with a standard error of about 0.04.", "r²SCAN, whole hole": 538.53, "r²SCAN, half a hole": 538.78, "LAK, whole hole": 538.5}, {"member": "In:Ga:Zn = 2:1:2, cooled at 10 K/ps", "note": "Over 56 values, with a standard error of about 0.04.", "r²SCAN, whole hole": 538.49, "r²SCAN, half a hole": 538.73, "LAK, whole hole": 538.45}, {"member": "In:Ga:Zn = 2:1:3, cooled at 10 K/ps", "note": "Over 56 values, with a standard error of about 0.04.", "r²SCAN, whole hole": 538.46, "r²SCAN, half a hole": 538.7, "LAK, whole hole": 538.42}], "agreement": {"margin": 0.06, "all methods": {"on_each_member's_sign": {"agree": 5, "disagree": 0}, "on_each_pair's_order": {"agree": 3, "disagree": 0, "too_close_to_tell": 7}}, "r²SCAN, half a hole against r²SCAN, whole hole": {"on_each_member's_sign": {"agree": 5, "disagree": 0}, "on_each_pair's_order": {"agree": 5, "disagree": 0, "too_close_to_tell": 5}, "mean_difference": 0.24, "mean_absolute_difference_as_percent_of_the_mean_size": 0.0, "mean_absolute_difference_in_changes_between_members_as_percent_of_their_mean_size": null}, "LAK, whole hole against r²SCAN, whole hole": {"on_each_member's_sign": {"agree": 5, "disagree": 0}, "on_each_pair's_order": {"agree": 3, "disagree": 0, "too_close_to_tell": 7}, "mean_difference": -0.028, "mean_absolute_difference_as_percent_of_the_mean_size": 0.0, "mean_absolute_difference_in_changes_between_members_as_percent_of_their_mean_size": null}}}]}